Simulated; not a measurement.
{"formula": "Sr2Cu(OH)6", "space_group": "P2_1/c", "property": "orbital make-up of the electronic states", "method": {"name": "r²SCAN+U (U = 3 eV on Cu), with Löwdin's projections of the states", "program": "our DFT code", "known_error": "In our tests on eleven compounds of Cr to Ni, VASP's U, which acts on other orbitals than our DFT code's, gave the d states 1 to 9 points more of the valence edge, in one made the lowest empty state another band's, and moved the d states' centre up by up to 0.4 eV and the anion's p down by up to 0.6 in the five where those were compared, while another choice of orbitals often changes a share by 10 to 60% of itself."}, "notes": ["Our DFT code projects the states on free atoms' orbitals, made orthogonal by Löwdin's method, and our own script averages over energy, so counts and shares are approximate.", "A shell's centre is the mean energy of the middle 80% of its filled states, over all its element's atoms, and its marks are the means around their 10% and 90% points. Its count includes its share of the bonds, so a formally empty shell has one too.", "What a shell has below the lowest energy that is counted, as in the 2s bands of N, O and F, is left out, so its count can be short.", "Energies are from the valence-band top, and states are counted down to −12 eV. A shell may have gaps between its marks, so its centre is a mean and needn't be a level. Weight in a distant band can pull a mark far out, and the centre too.", "The U lowers the filled states of the shell that it acts on and raises the empty ones, so these figures depend on its size.", "The shares of the highest filled and the lowest empty state are means over any states that are degenerate with them. Those within 0.3 eV can differ, since a flatter band nearby can outweigh that state.", "The rest of the states lies in shells that aren't named, such as most elements' outer s, or in no orbital, as between the atoms. Most metals' empty p shells aren't projected on, so their neighbours' counts and shares take in part of that weight.", "The empty d shell of Sr is projected on for the shares, and not for the counts.", "The d shell of Sr is wide enough to take in part of the neighbours' states, so its weight in the filled states can be too high.", "The remaining notes are on the crystal's structure and ground state.", "In our tests on ten oxides and oxychlorides of divalent Cu, the gap in r²SCAN with a U missed measured ones by 0.4 eV on average, and was from 1.0 too narrow to 0.4 too wide.", "r²SCAN+U can choose the wrong magnetic order, or give one to a crystal that really has none."], "caution": "The crystal's structure or ground state is in some doubt; see the notes after the results.", "structure": {"cell": {"a": 5.742, "b": 6.197, "c": 9.682, "beta": 124.37}, "sites": [["Sr", "4e", 0.288, 0.076, 0.7483], ["Cu", "2a", 0, 0, 0], ["O", "4e", 0.1285, 0.0324, 0.2357], ["O", "4e", 0.2001, 0.7242, 0.0463], ["O", "4e", 0.4387, 0.2351, 0.064], ["H", "4e", 0.2724, 0.578, 0.8003], ["H", "4e", 0.288, 0.7257, -0.0155], ["H", "4e", 0.3149, 0.1663, 0.4742]], "relaxed_in": "r²SCAN+U (U = 3 eV on Cu)", "starting_structure": "a measured one from the Crystallography Open Database"}, "values": {"filled_shells": {"Cu 3d": {"electrons_per_atom": 9.2, "centre_eV": -3.11, "lower_mark_eV": -5.2, "upper_mark_eV": -1.0}, "O 2p": {"electrons_per_atom": 5.2, "centre_eV": -2.8, "lower_mark_eV": -5.9, "upper_mark_eV": -0.9}, "H 1s": {"electrons_per_atom": 0.3, "centre_eV": -5.67, "lower_mark_eV": -6.6, "upper_mark_eV": -4.0}}, "shares_within_0.3_eV_of_the_valence_band_top_percent": {"O 2p": 72, "Cu 3d": 22, "Sr 4d": 2, "the rest": 4}, "shares_within_0.3_eV_of_the_conduction_band_bottom_percent": {"Cu 3d": 65, "O 2p": 28, "Sr 4d": 2, "H 1s": 1, "the rest": 5}, "shares_of_the_highest_filled_state_percent": {"O 2p": 74, "Cu 3d": 22, "Sr 4d": 1, "the rest": 3}, "shares_of_the_lowest_empty_state_percent": {"Cu 3d": 65, "O 2p": 27, "Sr 4d": 3, "H 1s": 1, "the rest": 5}}, "ground_state": {"method": "r²SCAN+U", "program": "our DFT code", "energy_above_hull_meV_per_atom": 0, "magnetic_order": "antiferromagnetic", "kind_of_order_is_decided_in_this_method": false}, "notes_on_the_results": {"notes": ["The remaining notes are on the crystal's structure and ground state.", "The magnetic order is undecided, since the lowest states are too close to rank with confidence.", "The gap depends on the order: in r²SCAN+U and on the same k-points, another state, with a net moment of 1.0 μB per formula unit, has a gap that is 0.14 eV narrower.", "The electrons with a U may settle in several states, and this is the lowest that a search found in this cell."]}, "run_times": {"this_property": ["Our DFT code, r²SCAN+U single point with density of states, 2 runs (30 atoms, 80 k-points, 630-point k-mesh for the density of states, spin-polarised): 2.4 min each on 16 vCPUs (AMD EPYC).", "Of these, the runs added for the analysis of the shells (methods run: r²SCAN+U) used 39 vCPU-minutes.", "Of these, the runs added for the analysis of the band edges (methods run: r²SCAN+U) used 38 vCPU-minutes.", "A calculation may also rest on runs that weren't added for it."]}}